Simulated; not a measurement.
{"formula": "FeBe4Al", "space_group": "F-43m", "property": "orbital make-up of the electronic states", "method": {"name": "r²SCAN, with Löwdin's projections of the states", "program": "our DFT code", "known_error": "In our tests on 61 crystals, our DFT code and VASP agreed within 0.05 eV on a centre and 1 point on a share nine times in ten, but another choice of orbitals often changes a share by 10 to 60% of itself, and typically moves a centre by 0.1 eV, or by 0.3 for an early metal's d and 0.7 for a metal's p."}, "notes": ["Our DFT code projects the states on free atoms' orbitals, made orthogonal by Löwdin's method, and our own script averages over energy, so counts and shares are approximate.", "A shell's centre is the mean energy of the middle 80% of its filled states, over all its element's atoms, and its marks are the means around their 10% and 90% points. Its count includes its share of the bonds, so a formally empty shell has one too.", "Energies are from the Fermi level, and states are counted down to −12 eV, or −17 for Al 3p. A shell may have gaps between its marks, so its centre is a mean and needn't be a level. Weight in a distant band can pull a mark far out, and the centre too.", "Densities of states are of both spins, and are converged to about 5%, except beside narrow peaks and in dips. Those at the Fermi level are averaged over about 0.1 eV, so beside a steep edge they take in its tail.", "The rest of the states lies in shells that aren't named, such as most elements' outer s, or in no orbital, as between the atoms. Most metals' empty p shells aren't projected on, so their neighbours' counts and shares take in part of that weight.", "The remaining notes are on the crystal's structure and ground state.", "r²SCAN can give a metal moments that are too large, or that the real one lacks, and can choose the wrong order."], "caution": "The crystal's structure or ground state is in some doubt; see the notes after the results.", "structure": {"cell": {"a": 6.015}, "sites": [["Fe", "4a", 0, 0, 0], ["Be", "16e", 0.6264, 0.6264, 0.6264], ["Al", "4c", 0.25, 0.25, 0.25]], "relaxed_in": "r²SCAN", "starting_structure": "a calculated one from the Materials Project"}, "values": {"filled_shells": {"Fe 3d": {"electrons_per_atom": 6.8, "centre_eV": -1.93, "lower_mark_eV": -4.0, "upper_mark_eV": -0.5}, "Al 3p": {"electrons_per_atom": 1.8, "centre_eV": -4.53, "lower_mark_eV": -8.3, "upper_mark_eV": -1.2}}, "states_at_the_fermi_level_per_eV_per_atom": 0.26, "mean_states_per_eV_per_atom_in_ranges_from_the_fermi_level": {"−1.5 to 0 eV": 0.46, "−0.3 to 0 eV": 0.23, "0 to 0.3 eV": 0.44, "0 to 1.5 eV": 0.19}, "shares_at_the_fermi_level_percent": {"Fe 3d": 59, "Al 3p": 8, "the rest": 33}, "states_at_the_fermi_level_per_eV_per_atom_of_its_element": {"Fe 3d": 0.92, "Al 3p": 0.12}}, "ground_state": {"method": "r²SCAN", "program": "our DFT code", "energy_above_hull_meV_per_atom": 0, "magnetic_order": "antiferromagnetic"}, "notes_on_the_results": {"notes": ["Within 1.5 eV of the Fermi level the density of states, per eV and atom and averaged over about 0.1 eV, is highest (0.64) at −0.60 eV. It stays above half of that from −2.73 to −0.28 eV, which reaches beyond those 1.5 eV. Within 1.5 eV of the Fermi level it is lowest (0.033) at +0.80 eV.", "The remaining notes are on the crystal's structure and ground state.", "In its magnetic order, a distortion strains the crystal by up to 0.2%, which is averaged out in the structure that is given."]}, "run_times": {"this_property": ["Our DFT code, r²SCAN single point with density of states (12 atoms, 486 k-points, 2,816-point k-mesh for the density of states, spin-polarised): 35 s on 16 vCPUs (Intel Xeon)."]}}